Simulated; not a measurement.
{"molecule": "TiF4(PMe3)", "what": "How tetrafluoro(trimethylphosphine)titanium ionises, takes up an electron and breaks into ions, in the gas", "formula": "C3H9F4PTi", "ligands": {"PMe3": "trimethylphosphine"}, "about": "Each species is calculated as one molecule in vacuum, in its lowest form found. Molecules are chosen to fill series, and some have never been made.", "series": ["The ions of MF4(PMe3), in the gas", "The ions of TiF4L (L neutral), in the gas", "Ions by the loss of F from MF4(PMe3), in the gas", "Ions by the loss of F from TiF4L (L neutral), in the gas", "Ions by the loss of PMe3 from MF4(PMe3), in the gas", "Ions by the loss of L from TiF4L (L neutral), in the gas"], "method": {"program": "PySCF 2.15.1, with density fitting. Our own code converges most of its orbitals, by direct minimisation, moves the atoms, and does some of its sums in a faster order.", "structures": "Relaxed in ωB97X-D3(BJ) and def2-TZVP (def2-SVP on C and H past 12 atoms), with core potentials beyond Kr, and with diffuse s and p functions for an anion. Differences of its forces gave the harmonic vibrations. Hirshfeld's charges and spins rest on spherical, spin-restricted Hartree–Fock atoms in their ground configurations, with fractional fillings.", "search": "A neutral's shapes, conformers and spins were searched with the learned potential OrbMol-v2, and then with DFT. Each ion was relaxed in its likely spins, first in def2-SVP, from the neutral's structure, from forms that the potential proposed and, with up to 8 atoms, from stretched and bent ones. It's the lowest form that any start reached, even if its bonds changed. Other isomers weren't searched for, and may lie lower. For TiF4(PMe3)⁻, a low form with other bonds that the search had passed over was then tried in ωB97M-V. Whatever its spin, such a further form is given only if, with the shared terms, it's over 0.05 eV below the first in ωB97M-V, and below it in another functional too.", "energies": "Differences of single points on those structures, with all electrons and scalar relativity (X2C), in x2c-TZVPPall with diffuse s, p and d functions (on H, x2c-TZVPall with a diffuse s). Each electronic state is the lowest found in ωB97X-D3(BJ), and the other methods start from it. Open shells are unrestricted, and so is a singlet where that was found to lower it. The main method is ωB97M-V, whose VV10 term is added after convergence, and B2GP-PLYP is a double hybrid. Each species has the spin that is lowest in ωB97M-V, unless all three other functionals put another lower. PBE0, and r²SCAN more so, tend to spread a hole or an extra electron too widely, which makes such ions too stable. An anion counts only if it holds its electron, in ωB97M-V and at its own structure, since the energy of one that doesn't depends on the basis.", "shared_terms": "Every method's value includes the same spin–orbit shift, from two-component X2C with Boettger's screening, in a split-valence basis, with 30% exact and 70% non-collinear Slater exchange, whose spin part is scaled where a transition metal's spin would otherwise change. In tests that scaling itself lowered a state by up to 0.14 eV (2% of an ionisation energy), and which states had it isn't recorded. The shift can also miss much of a degenerate level's lowering, which matters most in small radicals of heavy metals. Adiabatic values and thresholds are for 0 K, with the same unscaled zero-point energies. Vertical ones have none. An affinity is positive where the anion lies below the neutral.", "neutrals_whose_search_was_refined_in_PBE0-D3(BJ)_in_dft": ["TiF4(PMe3)", "TiF4", "PMe3"]}, "checks_against_measurements": ["On 24 measured vertical ionisation energies of transition metals' compounds (d⁰ and d¹⁰ halides and oxides, metallocenes and two carbonyls), ωB97M-V is off by a mean of 0.22 eV (2.3%), which passes the limit of 5% that was set beforehand, as do its trends. It had no case like this one, so this counts as unchecked.", "On 23 measured adiabatic ionisation energies of transition metals' compounds (small oxides, carbonyls, Cp compounds and three monofluorides), ωB97M-V is off by a mean of 0.22 eV (2.9%), which passes the limit of 5% that was set beforehand, as do its trends. It had no case like this one, so this counts as unchecked.", "On 36 measured adiabatic electron affinities of transition metals' compounds (mostly oxides and carbonyls, with only two halides), ωB97M-V is off by a mean of 0.20 eV (9.8%), which passes the limit of 12% that was set beforehand, as do its trends. It had no case like this one, so this counts as unchecked.", "On 14 measured vertical detachment energies (two thirds of them of metal halides' closed-shell anions), ωB97M-V is off by a mean of 0.13 eV (2.7%), but that is too few to judge. It gave no value for 1 more. Its mean signed error is -2.0%, and its largest is 0.22 eV. Its differences between related molecules are 17% off, and 5 of the 5 that are clearly not zero have the right sign. The other methods' mean errors are PBE0-D3(BJ) 11.1% on 14, r²SCAN-D4 15.0% on 14, B2GP-PLYP-D3(BJ) 5.4% on 14, CCSD(T) 1.2% on 14.", "On 16 measured thresholds of dissociative ionisation (of halomethanes, three hydrides and three carbonyls), ωB97M-V is off by a mean of 0.25 eV (2.1%), which passes the limit of 3% that was set beforehand, as do its trends. It had no case like this one, so this counts as unchecked.", "Vertical affinities and the other thresholds have no check of their own."], "check_of_the_search": "120 of these molecules, of up to 25 atoms, were drawn at random and calculated again from other starts, with twice the search. Of 63 main-group ones, 59 kept their ionisation energies and adiabatic affinity within 0.05 eV (about 0.5% of an ionisation energy), and in 1 a value changed by over 0.2 eV or only one search found the ion. Of 57 with a transition metal, 54 kept their ionisation energies and adiabatic affinity within 0.05 eV (about 0.5% of an ionisation energy), and in none a value changed by over 0.2 eV or only one search found the ion.", "check_in_a_second_code": "Psi4 1.11 repeated ωB97M-V's single points for 56 small molecules drawn at random, from its own first guess and with no search for the electronic state. Of 99 adiabatic ionisation energies and affinities, 88 agree within 0.02 eV (about 0.2% of an ionisation energy, or 1% of an affinity), and 9 differ by over 0.1 eV. In 8 of those Psi4's total energies are the higher, as they would be if it stopped in a higher state. The median difference is 0.3 meV. ", "doubts": ["For 53 smaller compounds of Ti(IV), ωB97M-V's adiabatic affinities were a median 0.24 eV (14%) above CCSD(T)'s, its covalent bond energies 0.31 eV (8%) below, and its thresholds of attachment 0.37 eV (15%) below. The double hybrid's medians were within about 0.1 eV."], "ionisation": {"vertical_ionisation_energy": {"eV": {"ωB97M-V": 9.73, "PBE0-D3(BJ)": 9.53, "r²SCAN-D4": 9.3, "B2GP-PLYP-D3(BJ)": 9.65}, "agreement": "They agree on its sign, and span 0.43 eV (4% of ωB97M-V's).", "of_which_eV": {"spin–orbit": 0.0}}, "adiabatic_ionisation_energy": {"the_ion_is": "loosely held pieces", "eV": {"ωB97M-V": 7.94, "PBE0-D3(BJ)": 8.07, "r²SCAN-D4": 8.36, "B2GP-PLYP-D3(BJ)": 8.18}, "agreement": "They agree on its sign, and span 0.42 eV (5% of ωB97M-V's).", "of_which_eV": {"zero-point": -0.01, "spin–orbit": 0.0}}, "the_ion's_relaxation_from_the_neutral's_structure_in_ωB97M-V_eV": -1.79, "the_orbital_that_is_emptied_in_ωB97M-V": {"percent_on": {"P 3p": 51, "F 2p": 12, "C 2p": 10, "H 1s": 9, "P 3s": 7, "Ti 3d": 6}, "rms_radius_Å": 1.9, "without_that_electron_it_is_a": "doublet"}, "notes": ["TiF4(PMe3)⁺ has 1 stretched or broken Ti–F bond (3.28 Å), 1 stretched or broken Ti–P bond (4.17 Å) and 1 new F–P contact at a bonding distance (1.55 Å). Without the long bonds, its pieces are TiF3 (Hirshfeld charge +0.03) and C3H9FP (Hirshfeld charge +0.97).", "A spectrum is unlikely to show the adiabatic value, since that form is so unlike the neutral, and a barrier may lie between them.", "In the search's def2-SVP, the lowest form with the neutral's bonds is a doublet 0.2 eV higher, which may not be a minimum."]}, "attachment": {"vertical_electron_affinity": {"eV": {"ωB97M-V": 0.41, "PBE0-D3(BJ)": 0.26, "r²SCAN-D4": 0.27, "B2GP-PLYP-D3(BJ)": 0.24}, "agreement": "They agree on its sign, and span 0.17 eV (41% of ωB97M-V's).", "of_which_eV": {"spin–orbit": 0.01}}, "adiabatic_electron_affinity": {"the_ion_is": "loosely held pieces", "eV": {"ωB97M-V": 1.41, "PBE0-D3(BJ)": 1.15, "r²SCAN-D4": 0.76, "B2GP-PLYP-D3(BJ)": 1.17}, "agreement": "They agree on its sign, and span 0.65 eV (46% of ωB97M-V's).", "of_which_eV": {"zero-point": 0.07, "spin–orbit": 0.0}}, "anion's_vertical_detachment_energy": {"the_ion_is": "loosely held pieces", "eV": {"ωB97M-V": 2.97, "PBE0-D3(BJ)": 2.81, "r²SCAN-D4": 2.26, "B2GP-PLYP-D3(BJ)": 2.8}, "agreement": "They agree on its sign, and span 0.71 eV (24% of ωB97M-V's).", "of_which_eV": {"spin–orbit": 0.0}}, "the_ion's_relaxation_from_the_neutral's_structure_in_ωB97M-V_eV": -0.93, "the_extra_electron's_orbital_in_the_relaxed_anion_in_ωB97M-V": {"percent_on": {"Ti 3d": 74, "F 2p": 14, "beyond the free atoms' filled and partly filled shells": 9}, "rms_radius_Å": 1.1, "without_that_electron_it_is_a": "singlet"}, "notes": ["TiF4(PMe3)⁻ has 1 stretched or broken Ti–P bond (4.61 Å). Without the long bond, its pieces are TiF4 (Hirshfeld charge -0.93) and C3H9P (Hirshfeld charge -0.07).", "A spectrum is unlikely to show the adiabatic value, since that form is so unlike the neutral, and a barrier may lie between them.", "In ωB97M-V a doublet form of TiF4(PMe3)⁻ with the neutral's bonds lies 0.09 eV higher at 0 K, and gives an affinity of 1.33 eV."]}, "breaking": {"a_threshold_is": "The least energy that an electron has to bring, for two parts at rest in their lowest forms. An ion can appear later than that, since no barrier or rate of breaking is calculated, and attachment happens only at the molecule's resonances, which aren't calculated either. A negative threshold means that the step gives out energy. To break a bond into neutrals or an ion pair, an electron usually has to excite the molecule first, which can take several eV more than the energy given. Only the breaks that are listed were calculated, and another, such as one within a ligand or the loss of H2 or HX, may need less.", "breaks": [{"parts": [{"species": "TiF3(PMe3)", "name": "trifluoro(trimethylphosphine)titanium", "spins": {"TiF3(PMe3)": "doublet", "TiF3(PMe3)⁺": "singlet", "TiF3(PMe3)⁻": "triplet"}, "in_ωB97M-V_eV": {"adiabatic ionisation energy": 6.68, "adiabatic electron affinity": 0.26}}, {"species": "F", "name": "fluorine atom", "spins": {"F": "doublet", "F⁺": "triplet", "F⁻": "singlet"}, "in_ωB97M-V_eV": {"adiabatic ionisation energy": 17.43, "adiabatic electron affinity": 3.34}}], "thresholds": [{"bond dissociation energy at 0 K": "TiF4(PMe3) → TiF3(PMe3) + F", "eV": {"ωB97M-V": 5.18, "PBE0-D3(BJ)": 5.2, "r²SCAN-D4": 5.71, "B2GP-PLYP-D3(BJ)": 5.33}, "agreement": "They agree on its sign, and span 0.53 eV (10% of ωB97M-V's).", "of_which_eV": {"zero-point": -0.1, "spin–orbit": 0.0}}, {"dissociative ionisation": "e⁻ + TiF4(PMe3) → TiF3(PMe3)⁺ + F + 2 e⁻", "eV": {"ωB97M-V": 11.86, "PBE0-D3(BJ)": 11.68, "r²SCAN-D4": 11.86, "B2GP-PLYP-D3(BJ)": 11.81}, "agreement": "They agree on its sign, and span 0.18 eV (2% of ωB97M-V's).", "of_which_eV": {"zero-point": -0.06, "spin–orbit": 0.0}, "dissociation_energy_of_TiF4(PMe3)⁺_into_these_in_ωB97M-V_eV": 3.93}, {"dissociative ionisation": "e⁻ + TiF4(PMe3) → TiF3(PMe3) + F⁺ + 2 e⁻", "eV": {"ωB97M-V": 22.61, "PBE0-D3(BJ)": 22.63, "r²SCAN-D4": 23.23, "B2GP-PLYP-D3(BJ)": 22.7}, "agreement": "They agree on its sign, and span 0.62 eV (3% of ωB97M-V's).", "of_which_eV": {"zero-point": -0.1, "spin–orbit": 0.0}, "dissociation_energy_of_TiF4(PMe3)⁺_into_these_in_ωB97M-V_eV": 14.67}, {"dissociative attachment": "e⁻ + TiF4(PMe3) → TiF3(PMe3)⁻ + F", "eV": {"ωB97M-V": 4.92, "PBE0-D3(BJ)": 4.92, "r²SCAN-D4": 5.32, "B2GP-PLYP-D3(BJ)": 5.21}, "agreement": "They agree on its sign, and span 0.40 eV (8% of ωB97M-V's).", "of_which_eV": {"zero-point": -0.16, "spin–orbit": 0.0}, "dissociation_energy_of_TiF4(PMe3)⁻_into_these_in_ωB97M-V_eV": 6.33}, {"dissociative attachment": "e⁻ + TiF4(PMe3) → TiF3(PMe3) + F⁻", "eV": {"ωB97M-V": 1.85, "PBE0-D3(BJ)": 1.98, "r²SCAN-D4": 2.42, "B2GP-PLYP-D3(BJ)": 1.98}, "agreement": "They agree on its sign, and span 0.57 eV (31% of ωB97M-V's).", "of_which_eV": {"zero-point": -0.1, "spin–orbit": 0.0}, "dissociation_energy_of_TiF4(PMe3)⁻_into_these_in_ωB97M-V_eV": 3.26}, {"ion pair": "e⁻ + TiF4(PMe3) → TiF3(PMe3)⁺ + F⁻ + e⁻", "eV": {"ωB97M-V": 8.53, "PBE0-D3(BJ)": 8.46, "r²SCAN-D4": 8.58, "B2GP-PLYP-D3(BJ)": 8.46}, "agreement": "They agree on its sign, and span 0.12 eV (1% of ωB97M-V's).", "of_which_eV": {"zero-point": -0.06, "spin–orbit": 0.0}}]}, {"parts": [{"species": "TiF4", "name": "titanium tetrafluoride", "spins": {"TiF4": "singlet", "TiF4⁺": "doublet", "TiF4⁻": "doublet"}, "in_ωB97M-V_eV": {"adiabatic ionisation energy": 14.38, "adiabatic electron affinity": 1.76}}, {"species": "PMe3", "name": "trimethylphosphine", "spins": {"PMe3": "singlet", "PMe3⁺": "doublet"}, "in_ωB97M-V_eV": {"adiabatic ionisation energy": 7.79}, "notes": ["No form of PMe3⁻ was found that holds its electron and lies less than 1 eV above PMe3, in ωB97X-D3(BJ) and without zero-point energy."]}], "thresholds": [{"bond dissociation energy at 0 K": "TiF4(PMe3) → TiF4 + PMe3", "eV": {"ωB97M-V": 0.64, "PBE0-D3(BJ)": 0.72, "r²SCAN-D4": 0.7, "B2GP-PLYP-D3(BJ)": 0.75}, "agreement": "They agree on its sign, and span 0.11 eV (17% of ωB97M-V's).", "of_which_eV": {"zero-point": -0.05, "spin–orbit": 0.0}}, {"dissociative ionisation": "e⁻ + TiF4(PMe3) → TiF4⁺ + PMe3 + 2 e⁻", "eV": {"ωB97M-V": 15.02, "PBE0-D3(BJ)": 15.03, "r²SCAN-D4": 15.02, "B2GP-PLYP-D3(BJ)": 15.16}, "agreement": "They agree on its sign, and span 0.14 eV (1% of ωB97M-V's).", "of_which_eV": {"zero-point": -0.09, "spin–orbit": 0.0}, "dissociation_energy_of_TiF4(PMe3)⁺_into_these_in_ωB97M-V_eV": 7.08}, {"dissociative ionisation": "e⁻ + TiF4(PMe3) → TiF4 + PMe3⁺ + 2 e⁻", "eV": {"ωB97M-V": 8.43, "PBE0-D3(BJ)": 8.3, "r²SCAN-D4": 8.21, "B2GP-PLYP-D3(BJ)": 8.43}, "agreement": "They agree on its sign, and span 0.22 eV (3% of ωB97M-V's).", "of_which_eV": {"zero-point": -0.06, "spin–orbit": 0.0}, "dissociation_energy_of_TiF4(PMe3)⁺_into_these_in_ωB97M-V_eV": 0.49}, {"dissociative attachment": "e⁻ + TiF4(PMe3) → TiF4⁻ + PMe3", "eV": {"ωB97M-V": -1.12, "PBE0-D3(BJ)": -0.85, "r²SCAN-D4": -0.45, "B2GP-PLYP-D3(BJ)": -0.88}, "agreement": "They agree on its sign, and span 0.67 eV (60% of ωB97M-V's).", "of_which_eV": {"zero-point": -0.11, "spin–orbit": 0.0}, "dissociation_energy_of_TiF4(PMe3)⁻_into_these_in_ωB97M-V_eV": 0.29}, {"ion pair": "e⁻ + TiF4(PMe3) → TiF4⁻ + PMe3⁺ + e⁻", "eV": {"ωB97M-V": 6.67, "PBE0-D3(BJ)": 6.73, "r²SCAN-D4": 7.06, "B2GP-PLYP-D3(BJ)": 6.8}, "agreement": "They agree on its sign, and span 0.39 eV (6% of ωB97M-V's).", "of_which_eV": {"zero-point": -0.12, "spin–orbit": 0.0}}]}], "notes": ["In ωB97M-V the lowest dissociative ionisation here is e⁻ + TiF4(PMe3) → TiF4 + PMe3⁺ + 2 e⁻, at 8.43 eV. It's the lowest in the other methods too.", "In ωB97M-V the lowest dissociative attachment here is e⁻ + TiF4(PMe3) → TiF4⁻ + PMe3, at -1.12 eV. It's the lowest in the other methods too."]}, "structures": [{"species": "TiF4(PMe3)", "spin": "singlet", "in_ωB97X-D3(BJ)": {"parts": [{"part": "Ti", "count": 1, "Hirshfeld_charge_e": 0.64}, {"part": "F", "count": 4, "distances_Å": {"Ti–F": 1.776}, "Hirshfeld_charge_e": -0.24}, {"part": "PMe3", "count": 1, "distances_Å": {"Ti–P": 2.643}, "Hirshfeld_charge_e": 0.34}], "angles_degrees": {"F–Ti–F": [98, 118], "F–Ti–P": [82, 180]}, "zero_point_energy_eV": 3.396, "atoms_Å": "Ti 0.000 0.000 0.000; F 1.011 1.317 -0.629; F -0.173 0.581 1.668; F 0.784 -1.554 0.350; F -1.719 -0.017 -0.447; C 1.973 -1.163 -2.994; P 0.256 -0.866 -2.484; C -0.399 0.276 -3.734; C -0.593 -2.437 -2.813; H 2.036 -1.517 -4.033; H 2.543 -0.228 -2.891; H 2.420 -1.912 -2.324; H -1.467 0.449 -3.534; H 0.126 1.238 -3.649; H -0.277 -0.119 -4.754; H -1.665 -2.315 -2.599; H -0.193 -3.207 -2.139; H -0.464 -2.761 -3.857"}}, {"species": "TiF4(PMe3)⁺", "spin": "doublet", "⟨S²⟩_in_ωB97M-V": 0.75, "starts_relaxed": {"by the learned potential": 23, "by DFT": 4}, "in_ωB97X-D3(BJ)": {"parts": [{"part": "Ti", "count": 1, "Hirshfeld_charge_e": 0.78, "Hirshfeld_spin": 0.98}, {"part": "F", "count": 1, "distances_Å": {"Ti–F": 3.28}, "Hirshfeld_charge_e": -0.05, "Hirshfeld_spin": 0.0}, {"part": "F", "count": 1, "distances_Å": {"Ti–F": 1.76}, "Hirshfeld_charge_e": -0.23, "Hirshfeld_spin": 0.0}, {"part": "F", "count": 1, "distances_Å": {"Ti–F": 1.783}, "Hirshfeld_charge_e": -0.26, "Hirshfeld_spin": 0.01}, {"part": "F", "count": 1, "distances_Å": {"Ti–F": 1.81}, "Hirshfeld_charge_e": -0.26, "Hirshfeld_spin": 0.01}, {"part": "PMe3", "count": 1, "distances_Å": {"Ti–P": 4.17}, "Hirshfeld_charge_e": 1.02, "Hirshfeld_spin": 0.0}], "angles_degrees": {"F–Ti–F": [62, 69, 109, 122, 124, 125], "F–Ti–P": [20, 49, 68, 140]}, "zero_point_energy_eV": 3.389, "atoms_Å": "Ti 0.000 0.000 0.000; F 2.411 0.495 -2.168; F 0.060 0.634 1.641; F 0.729 -1.540 -0.525; F -0.361 1.006 -1.460; C 3.469 0.029 -4.550; P 1.976 0.362 -3.654; C 1.246 1.907 -4.113; C 0.837 -0.988 -3.755; H 3.235 -0.056 -5.623; H 4.184 0.851 -4.397; H 3.909 -0.915 -4.197; H 0.382 2.096 -3.458; H 1.985 2.714 -4.008; H 0.915 1.846 -5.162; H -0.110 -0.704 -3.276; H 1.261 -1.867 -3.247; H 0.661 -1.219 -4.817"}}, {"species": "TiF4(PMe3)⁻", "spin": "doublet", "⟨S²⟩_in_ωB97M-V": 0.75, "starts_relaxed": {"by the learned potential": 23, "by DFT": 3}, "in_ωB97X-D3(BJ)": {"parts": [{"part": "Ti", "count": 1, "Hirshfeld_charge_e": 0.46, "Hirshfeld_spin": 0.9}, {"part": "F", "count": 2, "distances_Å": {"Ti–F": 1.875}, "Hirshfeld_charge_e": -0.34, "Hirshfeld_spin": 0.02}, {"part": "F", "count": 2, "distances_Å": {"Ti–F": 1.858}, "Hirshfeld_charge_e": -0.36, "Hirshfeld_spin": 0.02}, {"part": "PMe3", "count": 1, "distances_Å": {"Ti–P": 4.609}, "Hirshfeld_charge_e": -0.07, "Hirshfeld_spin": 0.01}], "angles_degrees": {"F–Ti–F": [102, 103, 123, 124], "F–Ti–P": [61, 64, 100, 136]}, "zero_point_energy_eV": 3.324, "atoms_Å": "Ti 0.000 0.000 0.000; F 1.335 0.977 0.882; F 0.773 -0.366 -1.650; F -0.571 -1.679 0.589; F -1.504 1.066 0.242; C 1.848 -1.641 2.897; P 0.968 -1.028 4.387; C -0.412 -0.108 3.599; C 2.065 0.389 4.824; H 2.763 -2.172 3.204; H 1.196 -2.341 2.355; H 2.107 -0.815 2.216; H -0.042 0.666 2.910; H -1.034 0.364 4.375; H -1.039 -0.810 3.029; H 3.034 0.011 5.189; H 1.606 0.981 5.632; H 2.236 1.040 3.951"}}], "run_times": ["ωB97X-D3(BJ) relaxations of a neutral species, with its vibrations, and its single points in four functionals and with spin–orbit coupling, and its ions at that structure, its Hartree–Fock orbitals and its dipole in small fields, in PySCF, 2 runs (17 to 18 atoms): 1,226 to 2,369 s each on 8 vCPUs (AMD EPYC).", "search over the ions' shapes, conformers and spins, with the learned potential OrbMol-v2, 4 runs (5 to 18 atoms): 18 to 98 s each on 4 vCPUs (AMD EPYC, Intel Xeon).", "ωB97X-D3(BJ) relaxations of a cation, with its vibrations, and its single points in four functionals and with spin–orbit coupling, in PySCF, 2 runs (17 to 18 atoms): 841 to 1,789 s each on 8 vCPUs (AMD EPYC).", "ωB97X-D3(BJ) relaxations of an anion, with its vibrations, and its single points in four functionals and with spin–orbit coupling, in PySCF, 3 runs (17 to 18 atoms): 981 to 3,006 s each on 8 vCPUs (AMD EPYC).", "search over shapes, conformers and spins, with the learned potential OrbMol-v2 (17 atoms): 31 s on 4 vCPUs (Intel Xeon).", "ωB97X-D3(BJ) relaxations of a neutral species, with its vibrations, and its single points in four functionals and with spin–orbit coupling, and its ions at that structure, its Hartree–Fock orbitals and its dipole in small fields, in PySCF, 3 runs (1 to 13 atoms): 14 to 667 s each on 4 vCPUs (AMD EPYC).", "ωB97X-D3(BJ) relaxations of a cation, with its vibrations, and its single points in four functionals and with spin–orbit coupling, in PySCF, 3 runs (1 to 13 atoms): 10 to 515 s each on 4 vCPUs (AMD EPYC).", "ωB97X-D3(BJ) relaxations of an anion, with its vibrations, and its single points in four functionals and with spin–orbit coupling, in PySCF, 2 runs (1 to 5 atoms): 13 to 554 s each on 4 vCPUs (AMD EPYC).", "ωB97X-D3(BJ) relaxations of an anion, in PySCF (13 atoms): 48 s on 4 vCPUs (AMD EPYC)."]}